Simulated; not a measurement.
{"formula": "Mg0.9Zn0.1WO4", "space_group": "P2/c", "property": "random alloy", "of": {"alloy": "Mg1-xZnxWO4", "x": 0.1}, "method": {"name": "r²SCAN on a special quasirandom cell of 120 atoms, at 0 K and without the entropy of mixing; the gap is HSE06's without spin–orbit coupling, self-consistent on one k-point, plus what a dense mesh adds in the end members, and with degenerate band edges averaged", "program": "The DFT code, and icet 4.0 for the arrangement"}, "notes": ["A point with no name holds a band edge of an end member, and in the alloy may lie on a valley's slope.", "In our tests two codes' mixing energies differed by up to 1.3 meV per atom, which here would be 0.09 eV in the interaction parameter.", "The cell holds only 2 Zn atoms, so it is a rough stand-in for a random alloy, above all for the bowing.", "The distances are means over each shared site's 6 nearest atoms.", "The formation energy is relative to hcp Mg, hcp Zn, bcc W and O₂ molecules.", "Coordinates of k are in the reciprocal axes of the conventional cell."], "values": {"band_gap_eV": 4.81, "band_gap_with_spin_orbit_eV": 4.8, "gap_type": "indirect", "valence_top_at": "near k = (0.31, 0, −0.3)", "conduction_bottom_at": "zone-boundary point k = (0, 0.5, 0)", "least_direct_gap_eV": 4.89, "gaps_to_the_conduction_edge_at_other_points_eV": {"near k = (0.26, 0.36, −0.25)": 5.03, "Γ": 5.06, "near k = (0.4, 0.29, 0.11)": 5.08, "near k = (0.24, 0.5, 0.39)": 5.14, "near k = (0.01, 0.17, 0.28)": 5.29}, "bowing_at_this_x_eV": 0.2, "end_members_gaps_in_this_structure_eV": {"MgWO4": 4.87, "ZnWO4": 4.41}, "mixing_energy_meV_per_atom": -0.1, "interaction_parameter_eV_per_shared_site": -0.008, "formation_energy_eV_per_atom": -2.603, "density_g_per_cm3": 6.99, "volume_Å3_per_atom": 10.93, "volume_above_vegards_law_percent": 0.0, "mean_nearest_neighbour_distances_Å": {"Mg–O": 2.09, "Zn–O": 2.11}}, "structure": {"cell": {"a": 4.684, "b": 5.69, "c": 4.922, "beta": 90.51}, "sites": [[{"Mg": 0.9, "Zn": 0.1}, "2e", 0, 0.1721, 0.25], ["W", "2f", 0.5, 0.6827, 0.25], ["O", "4g", 0.243, 0.123, 0.5994], ["O", "4g", 0.284, 0.3927, 0.0635]], "relaxed_in": "r²SCAN", "starting_structure": "one between the relaxed MgWO4 and ZnWO4, both begun in the structure of MgWO4, which is a measured one from the Crystallography Open Database"}, "ground_state": {"method": "r²SCAN", "program": "dft", "energy_above_hull_meV_per_atom": 0}, "notes_on_the_results": {"notes": ["The structure is the supercell's average, in MgWO4's symmetry, and the atoms lie up to 0.05 Å from its sites. A learned potential took the relaxation's first steps, and DFT finished it."], "on_the_method": {"known_error": "In our tests on 35 oxides of early transition metals to which it gave over 4 eV, HSE06's gap was always wider than the measured one, mostly an edge of absorption, by 1.0 eV on average."}}, "run_times": {"this_property": ["r²SCAN single point, 3 runs (12 atoms): from 8 s (300 k-points) to 19 s (72 k-points, spin-polarised) on 4 vCPUs, summing to 39 s.", "r²SCAN relaxation (12 atoms, 72 k-points, 7 steps): 10 s on 4 vCPUs (Intel Xeon 6975P-C).", "r²SCAN single point with band energies, 3 runs (12 atoms, 72 k-points): from 5 s (bands at 30 k-points) to 30 s (bands at 163 k-points) on 4 vCPUs, summing to 40 s.", "r²SCAN+SOC single point with band energies (12 atoms, 48 k-points, bands at 14 k-points): 18 s on 4 vCPUs (Intel Xeon Platinum 8488C).", "The learned potential PET-MAD, first guess at the structure, which DFT may not use (12 atoms): 11 s on 4 vCPUs (AMD EPYC).", "r²SCAN single point, 4 runs (12 atoms): from 7 s (80 k-points) to 13 s (72 k-points, spin-polarised) on 4 vCPUs (AMD EPYC), summing to 39 s.", "r²SCAN relaxation (12 atoms, 72 k-points, 7 steps): 11 s on 4 vCPUs (AMD EPYC).", "r²SCAN relaxation (120 atoms, 2×2×2 k-mesh, 5 steps): 58 s on 16 vCPUs (AMD EPYC).", "r²SCAN single point with band energies, 2 runs: 7 s (12 atoms, 72 k-points, bands at 139 k-points) and 41 s (120 atoms, 1 k-point, bands at 12 k-points) on 16 vCPUs (AMD EPYC).", "r²SCAN single point with band energies, 4 runs (12 atoms): from 6 s (72 k-points, bands at 15 k-points) to 8 s (72 k-points, bands at 49 k-points) on 4 vCPUs (AMD EPYC), summing to 26 s.", "The learned potential PET-MAD, relaxations of the shaken end members, with the choice of their supercell (120 atoms): 54 s on 4 vCPUs (Intel Xeon).", "HSE06 single point with band energies, 4 runs (12 atoms, bands at 9 k-points): from 12 s (48 k-points) to 15 s (10 k-points) on 16 vCPUs (AMD EPYC), summing to 55 s.", "icet and the learned potential PET-MAD, search for a special quasirandom structure, and its relaxation to start DFT from (120 atoms): 89 s on 4 vCPUs (Intel Xeon).", "r²SCAN+SOC single point with band energies, 2 runs (12 atoms, 10 k-points, bands at 9 k-points): 11 to 12 s each on 4 vCPUs (AMD EPYC).", "HSE06 single point with unfolded bands (120 atoms, 1 k-point, bands at 9 k-points): 55 min on 16 vCPUs (AMD EPYC).", "Together these used 16 vCPU-hours.", "Of these, the runs added for a random alloy's supercell (methods run: r²SCAN, a learned potential, HSE06, r²SCAN+SOC) used 16 vCPU-hours.", "A calculation may also rest on runs that weren't added for it.", "Its runs, timed or not, include those on its pure end members."]}}